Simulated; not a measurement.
{"formula": "EuZn13", "space_group": "Fm-3c", "property": "plasma frequency and Fermi velocity", "method": {"name": "r²SCAN", "program": "The DFT code and BoltzTraP2 26.3.1", "known_error": "In our tests on 28 metals, its plasma frequencies missed the measured ones by 13% in the median and were mostly too high, most of all in the magnets Fe and FeSn, at 1.7 and 2.6 times the measured."}, "notes": ["BoltzTraP2 interpolated the bands from 145 irreducible k-points. The sums over the Fermi surface are at 300 K, without spin–orbit coupling. The plasma frequency is Drude's, unscreened. All electrons are taken to have one mean free path λ, which isn't calculated. Correlations that make electrons heavier are left out.", "These are the figures of the magnetic order that is given, and can change much with that order.", "The remaining notes are on the crystal's structure and ground state.", "r²SCAN puts Eu's filled 4f levels too high, which narrows the gap of a compound of divalent Eu or closes it, and its volume can be 5% too small.", "r²SCAN can choose the wrong magnetic order in a metal."], "values": {"plasma_frequency_eV": 3.6, "rms_fermi_velocity_1e5_m_per_s": 6.67, "resistivity_times_mean_free_path_1e-16_ohm_m2": 28.0, "spin_polarisation_of_current_percent": 3}, "structure": {"cell": {"a": 12.045}, "sites": [["Eu", "8a", 0.25, 0.25, 0.25], ["Zn", "8b", 0, 0, 0], ["Zn", "96i", 0, 0.1202, 0.1793]], "relaxed_in": "r²SCAN", "starting_structure": "a measured one from the Crystallography Open Database"}, "ground_state": {"method": "r²SCAN", "program": "dft", "energy_above_hull_meV_per_atom": 1, "magnetic_order": "ferromagnetic"}, "notes_on_the_results": {"notes": ["The mean plasma frequency is 2.58 eV for the majority spin and 2.51 eV for the minority spin, which add in squares. In these sums the two spins have 0.10 and 0.07 states per eV and atom, with root-mean-square velocities of 6.17 and 7.37 × 10⁵ m/s. With one relaxation time, the current's spin polarisation is 3%, in favour of the majority spin."]}, "run_times": {"this_property": ["r²SCAN single point with band energies, 7 runs (28 atoms, 6×6×6 k-mesh, spin-polarised): from 21 s (bands at 16 k-points) to 2.6 min (bands at 320 k-points) on 16 vCPUs (AMD EPYC), summing to 10 min.", "BoltzTraP2, band interpolation and Boltzmann transport, 4 runs (28 atoms, 26 bands): from 21 s (145 irreducible k-points) to 24 s (29 irreducible k-points) on 4 vCPUs (AMD EPYC), summing to 89 s.", "Together these used 2.8 vCPU-hours."]}}